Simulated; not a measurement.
{"film": "Co", "face": "Co(0001)", "precursor": "Co(acac)3", "co_reactants": ["CH3CH2OH"], "abbreviations": {"Hacac": "acetylacetone (enol), C5H8O2", "acac": "acetylacetonate, C5H7O2"}, "about": "A calculated cycle of thermal atomic layer deposition (ALD), in growth on one face of the film itself, so it says nothing of nucleation on another material. Its values are calculated, and use a measurement only where they say so. The precursor and the process may never have been tried, and volatility wasn't calculated. * marks an adsorbed species, (g) a gas and (s) a solid. Formulas show which atoms are joined, and no multiple bonds.", "caveat": "In rev-vdW-DF2's tests of this slab with Cl, CO and an adatom, a finer k-mesh than the energies' moved an energy of adsorption by up to 0.02 eV (1.2%), a wider cell (where the site was the same) by 0.01 eV (0.7%), and more held layers by 0.02 eV (0.9%), where the percentages are of those energies' mean size. r²SCAN+rVV10 makes the clean slab a stronger magnet than rev-vdW-DF2 does (1.80 μB an atom against 1.67), and can stand apart on it: counted from CH₄ and H₂, it puts a C atom 0.67 eV higher, against at most 0.13 on the pure metals without spin.", "series": ["Thermal ALD on Co(0001) with CH3CH2OH, in which the metal's precursor changes", "Thermal ALD on Co(0001) from Co(acac)3, in which the co-reactant changes", "Thermal ALD from Co(acac)3 and CH3CH2OH, in which the film or its face changes"], "conditions": "Co(acac)3 at 10 Pa for 2 s, then CH3CH2OH at 100 Pa for 10 s, each followed by 5 s in vacuum.", "method": {"slab": "The slab was cut from the crystal at rev-vdW-DF2's lattice (a = 2.478, c = 4.003 Å), and is 6.0 Å thick, with its lowest 50% of atoms held. It's a magnet in rev-vdW-DF2, with up to 1.7 μB on an atom, and the learned potentials that proposed its structures take no spin.", "dft": "Plane-wave PAW DFT in our DFT code. Each adsorbed fragment and each step was calculated alone on a slab about 11 to 14 Å wide. Learned potentials proposed poses and paths, and rev-vdW-DF2 gave the structures and the adsorbates' harmonic vibrations. r²SCAN+rVV10, optB88-vdW and RPBE are single points on those. optB88-vdW is close kin to rev-vdW-DF2, so their agreement shows little. RPBE has no dispersion, and can leave a molecule unbound on those structures, which acts as a false barrier to its landing, so its kinetics means little for bulky precursors.", "network": "The steps were listed by rule: the loss of each ligand, the scissions of small fragments, chosen transfers of H and of ligands, and the ways to volatile products. A step outside that list may be faster. A metal complex or silane that any of our cycles doses is taken only in the pose in which it lands, even where a step makes it on the face. Some have a form that is lower by 0.2 to about 2 eV, so such a step can be far too slow. A larger ligand breaks down only by the one or two routes that a rough search with the learned potential PET-MAD found easiest, and takes H in one order. That choice matters: for one Ru precursor, adding other cycles' carbon fragments cut the growth 7 to 600 times, and the precursor's own deposition thousands of times.", "rates": "Harmonic transition-state theory, on the adsorbates' own modes less a saddle's lowest, with those under 50 cm⁻¹ raised to that, and ideal gases with their full entropy. There's no tunnelling, and equivalent paths count once. Diffusion and a molecule's landing in its adsorbed state are assumed to have no barrier. An atom joins or leaves a solid, with no barrier, as a bare adatom. On a flat face a lone one usually lies well above the solid, so the last ligand may leave more easily at a real step or island. A metal atom can also do so with one of the face's O, as at a kink, and in a further run with one halogen. Either can give etching, which may or may not be real. Where DFT's layers of a compound film's own elements, or of Al or Zn, gather into islands, atoms also pass straight between those and the solids, which can speed etching as well as growth, though a step's values are a lone adatom's. Other atoms first have to leave theirs.", "simulation": "Our own mean-field rate equations, with 15 sites a nm² and nothing fitted to measurements, ran from the clean face for up to 100 cycles. Residues can go on building up for thousands, so even a growth that isn't marked as still changing may later fall, or stop. By-products never return, one with a metal, Si or B but no C or H leaves no faster than its vapour pressure in that functional allows (where it isn't also a reactant, and the calculated solids and 100 Pa of O2 can make it up; RPBE's is often many powers of ten above the others', and can give false etching), and the face keeps its structure. In a cycle, residues stay on top and block the face, and a solid that their chemical potentials favour is only noted. The precursor was also run by itself, on the steps that all its cycles on this face share, and once more with its metal's carbides, nitrides, oxides and phosphides free to grow and one atomic layer of the film within reach. Any carbon of its own can also become graphite, with no barrier, in a third such run, and in no other. In those three its own O, and its N except on a nitride, are crowded as its other fragments are. No other solid has a surface of its own, so the model can miss the growth of an oxide that ends a real window. The cycles ended sooner only where they repeated exactly, or were very slow to integrate. Any others are marked as still changing if their deposit varied by over 5% plus 0.005 atoms a nm² in the last 30, unless they swing. A swing's mean can depend on the time steps. Bare foreign adatoms that are under 1e-20 a site name no solid, unless the face also holds islands of them, or bare carbon chains.", "crowding": "A fragment's binding weakens as in DFT's layers of it, or of one with the same two or more atoms other than H, and steeply beyond the densest, which a small cell can make too sharp for a large ligand. Any other, and NH3, is raised by the layer's spreading pressure times its van der Waals footprint, and if it's volatile by at most its binding. Any attraction in DFT's layers is left out, unless single atoms gather into islands. A gas with a calculated vapour pressure counts as volatile above 1e-4 Pa, a sharp switch that can itself start or stop the growth. Only this cycle's own layers lend their curves, so another cycle on this face may crowd the same fragment differently. A molecule that may lie on top of the layer takes almost no room, so one that evaporates slowly can pile up past a layer. A metal complex's saddle is raised as its reactants are, and any other by the mean of its two sides. There are no hydrogen bonds between unlike species, so NH3 and H2O are hindered too much. In 5678 of our rev-vdW-DF2 calculations of a fragment or a saddle in a layer of another, made after this rule was chosen, the mean rise was 0.52 eV, and 0.80 eV by this rule, whose mean error was 0.50 eV (77% of the rises' mean size). 40% of those layers were of O, CO, Cl or F, and 75% on pure metals. A full layer can jam, since a step's products need their whole size in it, which can give a false lack of growth. Growth can be very sensitive to those sizes: making one residue 7% smaller cut one cycle's a hundredfold, and giving fragments that differ only in H their own sizes, in place of one, moved some onsets by over 200 K, in several functionals alike. The model also assumes that H crowds only H, that bare metal atoms crowd only each other, that a co-reactant's own O, N, halogen, Si, B, Al or Zn species crowd only each other (but for O beside a halide or oxide precursor), and that all the rest crowd each other. In DFT's layers those groups do crowd each other. The assumption stands in for a real layer's defects and for reactions on top of it, so the groups' amounts can add up to more than a real face holds. One further run has a single group. Where a layer was calculated in two cells, and its lone fragment binds more strongly in the wider one than in the narrower, that gain is left out, as is any smaller repulsion."}, "checks_against_measurements": ["This model missed our pass mark against published processes (70% of each outcome right, and temperatures within 50 K, better than guessing their median and 75% in order). So did an earlier version, whose cases guided its changes. It ran at its own doses, on flat faces, and is fitted to no case, but wasn't built blind to any. Growth counted, self-limited or not, at any temperature that the paper tried, unless one foreign solid stayed favoured. The figures are rev-vdW-DF2's. Its new cases are too few for a pass. Of 6 processes that grew the metal, it grew it in 3, but all of those are just old cases with one more dose. In 6 that grew an oxide or a nitride, it grew no metal, but nothing else either. For 7 precursors, its temperatures of decomposition were a mean 219 K from the published ones (42% of the absolute temperature; +162 K with its sign), or 120 K (23%; +40 K) if their carbon can become graphite, against 85 K for guessing their median. Many of the published ones are only upper bounds, and one is disputed. On the old cases, which are no test of the changes, it grew the metal in 19 of the 24 that did (RPBE in 4, and rev-vdW-DF2 in 2 if every adsorbate crowds every other), and wrongly in 3 of the 11 that didn't. It was off by 78 K (16%; +58 K) in 18 lowest reported temperatures of growth, against 47 K for guessing, and by 267 K (50%; +255 K) in 8 of decomposition, or 126 K (24%; +37 K) with graphite, against 86 K. Temperatures outside 50 to 650 °C count as those ends, and without graphite 9 of the 15 precursors didn't decompose below 650 °C. Most of the processes that grew the metal burn the ligands of Ru, Rh or Ir, and none confirms the model's growth from a chloride, or of a silicide or an aluminide.", "The model also missed our pass mark on published processes for Co, Cu, Ni, Pt, W and four nitrides, with no silicide or aluminide among them. They were listed beforehand, but the model was then changed after runs on closely related cycles, and a few weren't calculated. In rev-vdW-DF2 it grew the metal in 13 of 15 that did (7 if every adsorbate crowds every other, and 4 in RPBE), though two of those were only a Cu precursor's own decomposition. The count stayed at 13 until more of nitrogen's steps were added, which made it 14, but that came after these results had been seen, so the gain is no test. It grew the metal in just 2 of 12 more that had been set aside as poorer tests. It grew a conducting nitride in 2 of 10 that did, and only from 450 °C. Of 28 that gave an oxide, another nitride or nothing, it wrongly grew the conductor in 11 (4 with that crowding), and nothing in 14. With O₂ or O₃ as the only co-reactant, all 12 processes of Co, Cu, Ni and W really gave oxides, but it gave the metal in 7. It was off by a mean 122 K (23% of the absolute temperature; +89 K with its sign) in 11 lowest reported temperatures of growth, most of all on the nitrides, against 79 K for guessing their median. In 11 temperatures of decomposition, many only bounds and none on Cu or Ni, it was off by 264 K (51%; +264 K), or 135 K (26%; +84 K) with graphite, against 66 K. Those figures count as 650 °C the 2 that didn't grow below that, and the 7 that didn't decompose (1 with graphite).", "Against the tabulated enthalpies of 26 whole reactions of 12 precursors (halides, carbonyls and RuO₄), for each molecule of precursor, the mean absolute error was 1.57 eV (47% of the mean size) in rev-vdW-DF2, 1.59 (47%) in r²SCAN+rVV10, 1.94 (57%) in optB88-vdW and 1.76 (52%) in RPBE. Every one was too far uphill in every method, so the methods' spread doesn't show this error. VASP repeated three of them in all but RPBE, and was a further 0.05 to 0.36 eV uphill (2% to 13% of the error). In rev-vdW-DF2, 93 differences between them of over 0.3 eV (5.1 on average) were 15% off, and 95% had the right sign. So rev-vdW-DF2 missed our pass mark (0.5 eV and 15%). For 3 that burn two precursors' ligands, the mean absolute error was 5.53 eV (8.9% of the mean size) in rev-vdW-DF2, 4.46 (7.1%) in r²SCAN+rVV10, 5.67 (9.1%) in optB88-vdW and 4.88 (7.8%) in RPBE. So rev-vdW-DF2 missed our pass mark (the same).", "Against 15 barriers of small molecules on Ru, Rh, Ir and NiAl, derived from measurements (three are those of functionals that match molecular beams, one of them RPBE), the mean absolute error was 0.41 eV (46% of the mean size) in rev-vdW-DF2, 0.50 (55%) in r²SCAN+rVV10, 0.35 (39%) in optB88-vdW and 0.16 (18%) in RPBE. On average rev-vdW-DF2 put the 7 from the gas 0.56 eV (77%) too low, the 5 splittings on the surface 0.29 eV (31%) too low and the 3 recombinations 0.28 eV (22%) too high. In rev-vdW-DF2, 29 differences between them of over 0.2 eV (0.87 on average) were 58% off, and 86% had the right sign. So rev-vdW-DF2 missed our pass mark (0.2 eV and 25%, with differences under 50% off and 85% right in sign). RPBE met it. Trends between faces are barely tested. No measured case had a halogen, a precursor or a large ligand, or was on Mo or a silicide.", "Against 9 binding energies of H, O and small molecules on Ru, Rh and Ir, derived from measurements, the mean absolute error was 0.33 eV (29% of the mean size) in rev-vdW-DF2, 0.49 (43%) in r²SCAN+rVV10, 0.33 (29%) in optB88-vdW and 0.29 (25%) in RPBE. In rev-vdW-DF2, all of them were too strong. RPBE's error is mostly that of NH₃ and two alkanes, which it binds too weakly or not at all. In rev-vdW-DF2, 7 differences between them of over 0.2 eV (0.61 on average) were 25% off, and 100% had the right sign. So rev-vdW-DF2 missed our pass mark (0.2 eV and 25%, with differences under 50% off and 85% right in sign). Trends between faces are barely tested. No measured case had a halogen, a precursor or a large ligand, or was on Mo or a compound."], "this_network": {"fragments": 69, "steps": {"with a saddle": 90, "with no saddle on their lowest proposed path": 4, "with an estimated top": 6}, "layers": 11}, "how_steps_are_given": "Each functional's list is the reaction energy and the barrier (electronic, in eV), and log10 of the rate constant per second at 200, 300 and 400 °C. All are for the bare face, and count from reactants that lie apart, so crowding changes them. A rate is the constant times each reactant's coverage, and a landing's is for one site at its dose's pressure. The bonds and the prefactor are rev-vdW-DF2's, and the prefactor goes with the electronic barrier at 300 °C. The lists of fastest steps rank only scissions, chosen transfers and desorption, and not additions or most other reverse steps, which may be faster.", "cycle": {"simulation": "rev-vdW-DF2's at 400 °C", "outcome": "no growth of Co, with solid C favoured", "route": "A closed route for one unit of film, which doesn't run at any useful rate. It's pieced together from the commonest steps in any of that simulation's cycles, with a preference for taking up a co-reactant and for ordinary by-products.", "net": {"reaction": "Co(acac)3(g) + 3/2 CH3CH2OH(g) → Co(s) + 3 Hacac(g) + 3/2 CH3CHO(g)", "electronic energy, and free energy at 200, 300 and 400 °C with each gas at 1 bar, in eV": {"rev-vdW-DF2": [1.25, -0.87, -1.25, -1.63], "r²SCAN+rVV10": [1.93, -0.2, -0.58, -0.96], "optB88-vdW": [1.62, -0.5, -0.88, -1.26], "RPBE": [0.36, -1.76, -2.15, -2.52]}, "agreement": "The functionals agree on the sign at 300 °C, where they differ by up to 1.57 eV, or 129% of its mean size.", "by_other_methods": {"about": "Enthalpy at 298 K, partly from measurement. The gases and the solid's free atoms are in each method, in Gaussians, with rev-vdW-DF2's vibrations. The atoms condense by their elements' measured enthalpies of sublimation (CRC Handbook, 2000), and a compound forms from its elements in rev-vdW-DF2. It has no spin–orbit coupling, whose lowering of a heavy atom would put deposition further downhill. No rate or simulation uses it. Against the tabulated enthalpies of 12 reductions of gaseous halides and oxides by H₂, the mean absolute error was 0.46 eV (20% of the mean size) in ωB97M-V, 0.55 (23%) in ωB97M(2) and 0.35 (15%) in CCSD(T). So ωB97M-V missed our pass mark (0.5 eV and 15%). On the 26 reactions by which the slabs' methods were checked, the mean absolute error was 0.72 eV (21% of the mean size) in ωB97M-V, 0.85 (25%) in ωB97M(2) and 0.32 (9.4%) in CCSD(T). On the 3 that burn ligands, the mean absolute error was 1.68 eV (2.7% of the mean size) in ωB97M-V, 1.68 (2.7%) in ωB97M(2) and 0.32 (2.1%) in CCSD(T) (on the 1 that gave a value). No scored case had Rh or Ir. The double hybrid ωB97M(2) can break down on Ni and Co complexes: it gives 4.0 eV for Ni(CO)4 → Ni + 4 CO, over twice CCSD(T)'s 1.9. No scored case had Co.", "enthalpy_at_25_°C_eV": {"ωB97M-V": 0.77, "ωB97M(2)": 1.76}}}, "doses": [{"dose": "Co(acac)3", "sum": "Co(acac)3(g) + 3 CHCC* → Co(s) + 3 Hacac(g) + 9 C*", "steps": [{"step": "Co(acac)3(g) → Co(acac)3*", "rev-vdW-DF2": [-2.61, 0.0, 3.6, 3.6, 3.6], "r²SCAN+rVV10": [-3.41, 0.0, 3.6, 3.6, 3.6], "optB88-vdW": [-2.55, 0.0, 3.6, 3.6, 3.6], "RPBE": [1.96, 1.96, -24.6, -21.2, -18.7]}, {"step": "Co(acac)3* → Co(acac)2* + acac*", "note": "Its lowest proposed path only rose, with no saddle, so the barrier is a lower bound for that path.", "rev-vdW-DF2": [-0.54, 0.28, 9.9, 10.4, 10.7], "r²SCAN+rVV10": [-0.17, 0.4, 8.6, 9.3, 9.8], "optB88-vdW": [-0.4, 0.27, 10.0, 10.5, 10.8], "RPBE": [-0.06, 0.15, 11.2, 11.5, 11.7], "log10_prefactor": 12.8}, {"step": "Co(acac)2* → Co(CH3C(O)CHC(CH2)O)(acac)* + H*", "rev-vdW-DF2": [-0.37, 0.32, 10.5, 10.9, 11.2], "r²SCAN+rVV10": [-0.37, 0.38, 9.9, 10.4, 10.7], "optB88-vdW": [-0.29, 0.43, 9.4, 10.0, 10.4], "RPBE": [-0.11, 0.6, 7.6, 8.5, 9.1], "bonds_at_the_saddle": "C–H 1.46 Å", "log10_prefactor": 13.7}, {"step": "Co(CH3C(O)CHC(CH2)O)(acac)* → Co(acac)* + CH3C(O)CHC(CH2)O*", "note": "Its lowest proposed path only rose, with no saddle, so the barrier is a lower bound for that path.", "rev-vdW-DF2": [0.42, 0.75, 6.0, 7.2, 8.1], "r²SCAN+rVV10": [0.27, 0.29, 10.9, 11.3, 11.6], "optB88-vdW": [0.57, 0.84, 5.0, 6.5, 7.5], "RPBE": [0.26, 0.73, 6.1, 7.4, 8.2], "log10_prefactor": 13.8}, {"step": "Co(acac)* → Co* + acac*", "rev-vdW-DF2": [0.09, 0.54, 6.2, 7.2, 8.0], "r²SCAN+rVV10": [-0.03, 0.57, 5.8, 6.9, 7.7], "optB88-vdW": [0.08, 0.52, 6.4, 7.4, 8.1], "RPBE": [0.09, 0.63, 5.3, 6.5, 7.3], "bonds_at_the_saddle": "Co–O 2.71 Å", "log10_prefactor": 12.0}, {"step": "CHCC* → C2* + CH*", "times": "3", "rev-vdW-DF2": [0.15, 1.06, 1.6, 3.6, 4.9], "r²SCAN+rVV10": [0.31, 1.14, 0.8, 2.8, 4.3], "optB88-vdW": [0.1, 1.03, 1.9, 3.8, 5.1], "RPBE": [0.17, 1.09, 1.3, 3.3, 4.7], "bonds_at_the_saddle": "C–C 2.19 Å", "log10_prefactor": 12.9}, {"step": "C2* → 2 C*", "times": "3", "rev-vdW-DF2": [0.29, 1.45, -2.0, 0.7, 2.5], "r²SCAN+rVV10": [1.29, 2.15, -9.4, -5.5, -2.7], "optB88-vdW": [0.31, 1.49, -2.4, 0.3, 2.2], "RPBE": [0.58, 1.64, -4.0, -1.0, 1.1], "bonds_at_the_saddle": "C–C 1.90 Å", "log10_prefactor": 13.4}, {"step": "CH* → C* + H*", "times": "3", "rev-vdW-DF2": [0.28, 1.03, 3.3, 5.1, 6.3], "r²SCAN+rVV10": [0.4, 1.22, 1.3, 3.4, 4.9], "optB88-vdW": [0.33, 1.09, 2.7, 4.5, 5.9], "RPBE": [0.44, 1.2, 1.6, 3.6, 5.1], "bonds_at_the_saddle": "C–H 1.66 Å", "log10_prefactor": 14.2}, {"step": "CH3C(O)CHC(CH2)O* + H* → acac*", "rev-vdW-DF2": [0.12, 0.96, 3.3, 5.2, 6.5], "r²SCAN+rVV10": [0.06, 0.99, 3.1, 5.0, 6.3], "optB88-vdW": [0.0, 0.94, 3.6, 5.4, 6.7], "RPBE": [-0.15, 0.87, 4.3, 6.0, 7.2], "bonds_at_the_saddle": "C–H 1.54 Å", "log10_prefactor": 13.7}, {"step": "acac* + H* → Hacac*", "times": "3", "rev-vdW-DF2": [0.69, 1.42, -0.6, 2.0, 3.8], "r²SCAN+rVV10": [0.98, 1.78, -4.5, -1.2, 1.1], "optB88-vdW": [0.68, 1.42, -0.6, 2.0, 3.8], "RPBE": [0.6, 1.35, 0.1, 2.6, 4.3], "bonds_at_the_saddle": "O–H 1.31 Å", "log10_prefactor": 14.5}, {"step": "Hacac* → Hacac(g)", "times": "3", "rev-vdW-DF2": [1.14, 1.14, 7.3, 9.3, 10.7], "r²SCAN+rVV10": [1.33, 1.33, 5.3, 7.6, 9.3], "optB88-vdW": [1.13, 1.13, 7.4, 9.4, 10.8], "RPBE": [-0.82, 0.0, 13.0, 13.1, 13.1], "log10_prefactor": 19.3}, {"step": "Co* → Co(s)", "reaction_energy_eV": {"rev-vdW-DF2": -1.03, "r²SCAN+rVV10": -0.95, "optB88-vdW": -0.98, "RPBE": -0.94}}]}, {"dose": "CH3CH2OH", "sum": "3/2 CH3CH2OH(g) + 9 C* → 3/2 CH3CHO(g) + 3 CHCC*", "steps": [{"step": "CH3CH2OH(g) → CH3CH2OH*", "times": "3/2", "rev-vdW-DF2": [-0.64, 0.0, 5.1, 5.0, 5.0], "r²SCAN+rVV10": [-0.78, 0.0, 5.1, 5.0, 5.0], "optB88-vdW": [-0.7, 0.0, 5.1, 5.0, 5.0], "RPBE": [0.07, 0.07, 0.5, 0.9, 1.2]}, {"step": "CH3CH2OH* → CH3CH2O* + H*", "times": "3/2", "rev-vdW-DF2": [-0.85, 0.73, 6.7, 7.8, 8.6], "r²SCAN+rVV10": [-1.09, 0.58, 8.4, 9.2, 9.7], "optB88-vdW": [-0.82, 0.79, 6.2, 7.3, 8.1], "RPBE": [-0.57, 0.88, 5.1, 6.5, 7.4], "bonds_at_the_saddle": "O–H 1.24 Å", "log10_prefactor": 14.2}, {"step": "CH3CH2O* → CH3CHO* + H*", "times": "3/2", "rev-vdW-DF2": [0.31, 0.85, 5.4, 6.7, 7.6], "r²SCAN+rVV10": [0.35, 0.84, 5.4, 6.8, 7.7], "optB88-vdW": [0.4, 0.95, 4.3, 5.8, 6.9], "RPBE": [0.53, 1.04, 3.4, 5.0, 6.2], "bonds_at_the_saddle": "C–H 1.55 Å", "log10_prefactor": 14.2}, {"step": "CH3CHO* → CH3CHO(g)", "times": "3/2", "rev-vdW-DF2": [0.97, 0.97, 8.0, 9.7, 10.8], "r²SCAN+rVV10": [1.27, 1.27, 4.8, 7.0, 8.5], "optB88-vdW": [0.97, 0.97, 8.0, 9.6, 10.8], "RPBE": [-0.06, 0.0, 13.0, 13.1, 13.1], "log10_prefactor": 18.2}, {"step": "C* + H* → CH*", "times": "3", "rev-vdW-DF2": [-0.28, 0.75, 5.6, 7.0, 8.0], "r²SCAN+rVV10": [-0.4, 0.82, 4.9, 6.4, 7.5], "optB88-vdW": [-0.33, 0.76, 5.5, 7.0, 8.0], "RPBE": [-0.44, 0.75, 5.6, 7.0, 8.0], "bonds_at_the_saddle": "C–H 1.66 Å", "log10_prefactor": 13.7}, {"step": "2 C* → C2*", "times": "3", "rev-vdW-DF2": [-0.29, 1.16, 1.1, 3.2, 4.8], "r²SCAN+rVV10": [-1.29, 0.87, 4.3, 5.9, 7.0], "optB88-vdW": [-0.31, 1.18, 0.9, 3.1, 4.6], "RPBE": [-0.58, 1.06, 2.2, 4.2, 5.5], "bonds_at_the_saddle": "C–C 1.90 Å", "log10_prefactor": 13.5}, {"step": "C2* + CH* → CHCC*", "times": "3", "rev-vdW-DF2": [-0.15, 0.91, 3.1, 4.8, 6.0], "r²SCAN+rVV10": [-0.31, 0.83, 3.9, 5.5, 6.6], "optB88-vdW": [-0.1, 0.93, 2.9, 4.6, 5.9], "RPBE": [-0.17, 0.92, 3.0, 4.7, 5.9], "bonds_at_the_saddle": "C–C 2.19 Å", "log10_prefactor": 12.8}]}]}, "competing_reactions": {"fastest_steps_of_each_reactant_and_ligand": {"Co(acac)3*": [{"step": "Co(acac)3* → Co(CH3C(O)CHC(CH2)O)(acac)2* + H*, with no saddle by assumption", "note": "Many starts of Co(acac)3* fell apart as they relaxed on the learned potential PET-MAD, so the simulation lets it split and rejoin with no saddle, beside any path that has one. DFT didn't test that.", "reaction_energy_eV": {"rev-vdW-DF2": -0.24, "r²SCAN+rVV10": -0.44, "optB88-vdW": -0.18, "RPBE": -0.1}}, {"step": "Co(acac)3* → Co(acac)2* + acac*", "values": "as above"}, {"step": "Co(acac)3* → Co(CH3C(O)CHC(CH2)O)(acac)2* + H*", "rev-vdW-DF2": [-0.24, 0.61, 7.1, 8.0, 8.7], "r²SCAN+rVV10": [-0.44, 0.97, 3.2, 4.8, 6.0], "optB88-vdW": [-0.18, 0.68, 6.4, 7.5, 8.2], "RPBE": [-0.1, 0.85, 4.5, 5.9, 6.9], "bonds_at_the_saddle": "C–H 1.46 Å", "log10_prefactor": 13.4}, {"step": "Co(acac)3* → Co(acac)3(g)", "rev-vdW-DF2": [2.61, 2.61, -7.3, -2.3, 1.2], "r²SCAN+rVV10": [3.41, 3.41, -15.9, -9.4, -4.8], "optB88-vdW": [2.55, 2.55, -6.7, -1.8, 1.6], "RPBE": [-1.96, 0.0, 13.0, 13.1, 13.1], "log10_prefactor": 20.6}], "CH3CH2OH*": [{"step": "acac* + CH3CH2OH* → Hacac* + CH3CH2O*", "rev-vdW-DF2": [-0.16, 0.2, 11.3, 11.4, 11.5], "r²SCAN+rVV10": [-0.12, 0.19, 11.3, 11.4, 11.5], "optB88-vdW": [-0.14, 0.23, 10.9, 11.1, 11.2], "RPBE": [0.04, 0.52, 7.8, 8.5, 9.0], "bonds_at_the_saddle": "O–H 1.16 Å, O–H 1.26 Å", "log10_prefactor": 13.1}, {"step": "CH3CH2OH* → CH3CH2OH(g)", "rev-vdW-DF2": [0.64, 0.64, 10.0, 11.0, 11.7], "r²SCAN+rVV10": [0.78, 0.78, 8.5, 9.8, 10.6], "optB88-vdW": [0.7, 0.7, 9.4, 10.5, 11.2], "RPBE": [-0.07, 0.0, 13.0, 13.1, 13.1], "log10_prefactor": 16.7}, {"step": "CH3CH2OH* → CH3CH2O* + H*", "values": "as above"}], "acac*": [{"step": "acac* + CH3CH2OH* → Hacac* + CH3CH2O*", "values": "as above"}, {"step": "acac* → CH3C(O)CHC(CH2)O* + H*", "rev-vdW-DF2": [-0.12, 0.85, 5.8, 7.1, 8.1], "r²SCAN+rVV10": [-0.06, 0.93, 4.9, 6.4, 7.5], "optB88-vdW": [0.0, 0.94, 4.8, 6.3, 7.4], "RPBE": [0.15, 1.02, 3.9, 5.6, 6.8], "bonds_at_the_saddle": "C–H 1.54 Å", "log10_prefactor": 14.6}]}, "the_precursor_alone": {"about": "One dose and purge of the precursor on the clean face at 400 °C, in rev-vdW-DF2's simulation.", "gases_given_off_less_taken_up_per_nm2": {"H2(g)": 14, "CO(g)": 7.7, "Co(acac)3(g)": -1.3, "CO2(g)": 0.089}, "left_on_each_nm2": {"C*": 12, "C2*": 0.11}, "one_of_its_routes": "Co(acac)3(g) → Co(s) + 6 CO(g) + 21/2 H2(g) + 9 C*", "steps": [{"step": "Co(acac)3(g) → Co(acac)3*", "values": "as above"}, {"step": "Co(acac)3* → Co(acac)2* + acac*", "values": "as above"}, {"step": "Co(acac)2* → Co(CH3C(O)CHC(CH2)O)(acac)* + H*", "values": "as above"}, {"step": "Co(CH3C(O)CHC(CH2)O)(acac)* → Co(acac)* + CH3C(O)CHC(CH2)O*", "values": "as above"}, {"step": "Co(acac)* → Co(CH3C(O)CHC(CH2)O)* + H*", "rev-vdW-DF2": [-0.4, 0.44, 9.1, 9.8, 10.3], "r²SCAN+rVV10": [-0.47, 0.38, 9.8, 10.4, 10.8], "optB88-vdW": [-0.26, 0.45, 9.0, 9.7, 10.2], "RPBE": [-0.11, 0.32, 10.4, 10.9, 11.2], "bonds_at_the_saddle": "C–H 1.44 Å", "log10_prefactor": 13.7}, {"step": "Co(CH3C(O)CHC(CH2)O)* → Co* + CH3C(O)CHC(CH2)O*", "rev-vdW-DF2": [0.38, 0.68, 4.9, 6.2, 7.1], "r²SCAN+rVV10": [0.38, 0.38, 8.3, 9.0, 9.5], "optB88-vdW": [0.34, 0.62, 5.5, 6.7, 7.5], "RPBE": [0.35, 0.68, 4.8, 6.1, 7.0], "bonds_at_the_saddle": "Co–O 2.65 Å", "log10_prefactor": 12.1}, {"step": "acac* → CH3C(O)CHC(CH2)O* + H*", "values": "as above"}, {"step": "CH3C(O)CHC(CH2)O* → CH2C(O)CHC(CH2)O* + H*", "times": "3", "rev-vdW-DF2": [-0.13, 0.78, 6.0, 7.2, 8.1], "r²SCAN+rVV10": [-0.29, 0.96, 4.1, 5.7, 6.8], "optB88-vdW": [-0.01, 0.84, 5.4, 6.7, 7.7], "RPBE": [0.14, 0.9, 4.7, 6.2, 7.2], "bonds_at_the_saddle": "C–H 1.51 Å", "log10_prefactor": 14.1}, {"step": "CH2C(O)CHC(CH2)O* → CH2C(O)CHC(CH)O* + H*", "times": "3", "rev-vdW-DF2": [0.21, 0.79, 6.2, 7.5, 8.4], "r²SCAN+rVV10": [0.13, 0.98, 4.2, 5.8, 7.0], "optB88-vdW": [0.27, 0.86, 5.5, 6.9, 7.8], "RPBE": [0.32, 0.91, 4.9, 6.4, 7.5], "bonds_at_the_saddle": "C–H 1.76 Å", "log10_prefactor": 14.5}, {"step": "CH2C(O)CHC(CH)O* → CH2C(O)CHC(C)O* + H*", "times": "3", "rev-vdW-DF2": [0.07, 0.61, 7.7, 8.7, 9.4], "r²SCAN+rVV10": [0.25, 0.79, 5.8, 7.1, 8.0], "optB88-vdW": [0.12, 0.66, 7.1, 8.2, 9.0], "RPBE": [0.15, 0.7, 6.7, 7.8, 8.7], "bonds_at_the_saddle": "C–H 1.65 Å", "log10_prefactor": 14.0}, {"step": "CH2C(O)CHC(C)O* → CC(O)CHCO* + CH2*", "times": "3", "rev-vdW-DF2": [0.73, 0.98, 3.9, 5.6, 6.8], "r²SCAN+rVV10": [1.36, 1.36, -0.2, 2.2, 3.9], "optB88-vdW": [0.77, 1.02, 3.5, 5.2, 6.5], "RPBE": [0.57, 1.0, 3.7, 5.4, 6.6], "bonds_at_the_saddle": "C–C 2.04 Å", "log10_prefactor": 14.2}, {"step": "CC(O)CHCO* → OCCHCO* + C*", "times": "3", "rev-vdW-DF2": [-0.1, 0.62, 6.8, 7.9, 8.6], "r²SCAN+rVV10": [0.21, 0.81, 4.8, 6.2, 7.2], "optB88-vdW": [-0.12, 0.62, 6.8, 7.9, 8.6], "RPBE": [0.04, 0.74, 5.5, 6.8, 7.7], "bonds_at_the_saddle": "C–C 1.92 Å", "log10_prefactor": 13.3}, {"step": "OCCHCO* → CHCO* + CO*", "times": "3", "rev-vdW-DF2": [-0.78, 0.45, 9.2, 10.0, 10.6], "r²SCAN+rVV10": [-0.72, 0.51, 8.6, 9.5, 10.1], "optB88-vdW": [-0.73, 0.47, 8.9, 9.8, 10.4], "RPBE": [-0.91, 0.27, 11.1, 11.5, 11.9], "bonds_at_the_saddle": "C–C 1.73 Å", "log10_prefactor": 13.9}, {"step": "CHCO* → CO* + CH*", "times": "3", "rev-vdW-DF2": [-0.47, 0.44, 8.9, 9.7, 10.2], "r²SCAN+rVV10": [-0.01, 0.66, 6.5, 7.7, 8.5], "optB88-vdW": [-0.53, 0.42, 9.1, 9.8, 10.3], "RPBE": [-0.51, 0.37, 9.6, 10.3, 10.7], "bonds_at_the_saddle": "C–C 1.76 Å", "log10_prefactor": 13.5}, {"step": "CO* → CO(g)", "times": "6", "rev-vdW-DF2": [1.79, 1.79, -2.8, 0.4, 2.6], "r²SCAN+rVV10": [1.69, 1.69, -1.8, 1.2, 3.3], "optB88-vdW": [1.71, 1.71, -2.0, 1.0, 3.2], "RPBE": [1.22, 1.22, 3.2, 5.3, 6.8], "log10_prefactor": 16.1}, {"step": "CH2* → CH* + H*", "times": "3", "rev-vdW-DF2": [-0.38, 0.19, 11.6, 11.9, 12.1], "r²SCAN+rVV10": [-0.24, 0.37, 9.7, 10.3, 10.7], "optB88-vdW": [-0.37, 0.22, 11.3, 11.6, 11.8], "RPBE": [-0.31, 0.25, 11.0, 11.4, 11.6], "bonds_at_the_saddle": "C–H 1.58 Å", "log10_prefactor": 13.5}, {"step": "CH* → C* + H*", "times": "6", "values": "as above"}, {"step": "2 H* → H2*, with no saddle by assumption", "times": "21/2", "note": "Many starts of H2* fell apart as they relaxed on the learned potential PET-MAD, so the simulation lets it split and rejoin with no saddle, beside any path that has one. DFT didn't test that.", "reaction_energy_eV": {"rev-vdW-DF2": 0.81, "r²SCAN+rVV10": 0.94, "optB88-vdW": 0.78, "RPBE": 0.78}}, {"step": "H2* → H2(g)", "times": "21/2", "rev-vdW-DF2": [0.29, 0.29, 11.6, 12.0, 12.3], "r²SCAN+rVV10": [0.34, 0.34, 11.0, 11.6, 11.9], "optB88-vdW": [0.22, 0.22, 12.4, 12.7, 12.9], "RPBE": [0.02, 0.02, 13.0, 13.1, 13.1], "log10_prefactor": 14.6}, {"step": "Co* → Co(s)", "values": "as above"}]}, "by_thermodynamics": {"about": "Each reactant's most favourable overall reaction by itself or with the film, whatever its rate, among the calculated solids and this network's gases, by rev-vdW-DF2's free energy at 300 °C.", "Co(acac)3": {"reaction": "Co(acac)3(g) → Co(s) + 27/4 C(s) + 3 CO2(g) + 21/4 CH4(g)", "electronic energy, and free energy at 200, 300 and 400 °C with each gas at 1 bar, in eV": {"rev-vdW-DF2": [-3.37, -8.51, -9.47, -10.42], "r²SCAN+rVV10": [-2.88, -8.03, -8.99, -9.93], "optB88-vdW": [-3.19, -8.34, -9.3, -10.24], "RPBE": [-4.44, -9.58, -10.55, -11.49]}, "agreement": "The functionals agree on the sign at 300 °C, where they differ by up to 1.56 eV, or 16% of its mean size."}, "CH3CH2OH": {"reaction": "CH3CH2OH(g) → 1/2 CO2(g) + 3/2 CH4(g)", "electronic energy, and free energy at 200, 300 and 400 °C with each gas at 1 bar, in eV": {"rev-vdW-DF2": [-0.68, -1.36, -1.48, -1.6], "r²SCAN+rVV10": [-0.68, -1.36, -1.48, -1.6], "optB88-vdW": [-0.71, -1.4, -1.52, -1.63], "RPBE": [-0.92, -1.61, -1.72, -1.84]}, "agreement": "The functionals agree on the sign at 300 °C, where they differ by up to 0.24 eV, or 15% of its mean size."}}, "decomposition_in_the_gas": {"method": "Single points in Gaussian bases in our DFT code, on PBE0-D3(BJ) structures, for the single steps that a search with the learned potential OrbMol-v2 found likeliest. Saddles have transition-state theory's rates, and bonds that break without one a ceiling, from rejoining at every collision. The rates are for 10 Pa of the vapour in 100 Pa of N2, and are forward ones alone, so less is lost where the products rejoin. Surfaces, chains and routes of several steps aren't counted, and can be far faster. Against 5 measured rates of silanes' and aluminium alkyls' eliminations at high pressure, the rates were off by a mean factor of 18.1 in ωB97M-V, 19.8 in PBE0-D3(BJ) and 86.0 in r²SCAN-D4. As free-energy barriers, in ωB97M-V, 8 differences between them of over 0.2 eV (0.68 on average) were 29% off, and 100% had the right sign. So ωB97M-V missed our pass mark (tenfold, with differences under 50% off and 85% right in sign). No transition metal's rate was checked, nor the slowing at low pressure. These rates aren't in the simulation.", "Co(acac)3": {"fastest_at_400_°C": "Co(acac)3 → Co(acac)2 + acac", "doubts": ["Some of these results are doubtful; see the notes after them."], "log10 of a ceiling on the calculated channels' forward rate per second at 200, 300 and 400 °C": {"ωB97M-V": [3.7, 6.5, 6.8], "PBE0-D3(BJ)": [6.1, 6.8, 6.8], "r²SCAN-D4": [-4.1, 0.7, 4.1], "ωB97M(2)": [-4.9, 0.1, 3.5]}, "notes_on_the_results": {"doubts": ["The fastest channel, Co(acac)3 → Co(acac)2 + acac, needs a change of spin, so its real rate may be lower by many powers of ten."]}}, "CH3CH2OH": {"fastest_at_400_°C": "CH3CH2OH → C2H4 + H2O", "log10 of the calculated channels' forward rate per second at 200, 300 and 400 °C": {"ωB97M-V": [-16.4, -11.2, -7.5], "PBE0-D3(BJ)": [-16.1, -10.9, -7.2], "r²SCAN-D4": [-14.7, -9.7, -6.2], "ωB97M(2)": [-16.9, -11.6, -7.8], "CCSD(T)": [-17.1, -11.8, -7.9]}}}}, "simulated_growth": {"about": "Simulated every 25 °C. Growth is the metal's atoms a nm² in the last cycle, and counts from 0.15. It's unlimited, as in chemical vapour deposition, if it's over 30 or if a dose of the precursor by itself still deposits over a quarter as much after 200 to 1,900 s of it, on the shared steps, which lack any traps or routes that this cycle's add. That deposit may then still be changing, by tenfold or more. What one reactant deposits otherwise is named at about that share, and etching is a net loss of the metal. Such rates assume an endless supply of gas. Self-limited growth needn't be saturated, since the cycle may clear the residues that stop a reactant by itself. A window is where growth is self-limited, the metal's share of the deposit is within 9 at.% of the film's, the precursor doesn't go on depositing with its residues, and no foreign solid is named. One is named only if it's favoured at the end of every dose (in unlimited growth, of the precursor's), among the elements and the incomplete set of compounds, nearly all binary, that were calculated. The face also has to hold over one atom a nm² of each of its foreign elements, even if only in whole ligands, so a solid may be favoured within a window too. Of several, the one that gains most for each of its atoms is named, though another may be more stable. All four functionals put every checked deposition from a halide, a carbonyl or RuO4 too far uphill, by about half of its enthalpy's mean size, so a lack of growth, or etching, may be false even where they agree.", "doubt": "With no Hubbard U, rev-vdW-DF2 forms CoO from its elements with a static energy of -1.58 eV, 32% less in size than r²SCAN+rVV10's -2.33, so it may miss an oxide. As the precursor lands, a ligand already lets go of much of its hold on the metal, so its binding includes that, and its first barriers aren't those of the whole molecule. Whether a search finds such a form is partly chance, and can make similar precursors' binding differ by over 2 eV. The precursor's carbon has no sink in the model's main runs, so any that stays shuts the face, and limits the growth by assumption. A lack of deposition by the precursor alone, or a window's upper end, is therefore no sign that it's stable. In the other limit, if its carbon can also become graphite with no barrier, which may be too easy, the precursor alone first goes on depositing at 175 °C in rev-vdW-DF2. Only bare C atoms and chains become graphite, so any other fragments can jam the face, and delay that by over 100 K. Near or below the simulated amounts of C*, DFT's layers rebuild the face or react, so their saturation is unsure, and a real face may go on reacting.", "rev-vdW-DF2": {"outcomes": {"50 to 650 °C": "no growth of Co, with solid C favoured"}, "°C": [100, 150, 200, 250, 300, 350, 400], "Co in a cycle": [0, 0, 0, 0, 0, 0, 0], "Co from the precursor alone, with no sink for its carbon": [0, 0.0053, 0, 0, 0, 0, 0], "Co from the precursor alone, if its residues can form solids, and its carbon graphite, with no barrier": [0, 0.031, 1.4, 28, 280, 1900, 8900], "C left in broken ligands by its first dose": [12, 11, 11, 14, 13, 12, 12], "at_400_°C_where_the_cycles_give_no_growth": {"left_on_each_nm2": {"C*": 14}}}, "r²SCAN+rVV10": {"outcomes": {"50 to 650 °C": "no growth of Co, with solid C favoured"}, "°C": [100, 150, 200, 250, 300, 350, 400], "Co in a cycle": [0, 0, 0, 0, 0, 0, 0], "Co from the precursor alone, with no sink for its carbon": [0.014, 0.0075, 0, 0, 0, 0, 0], "Co from the precursor alone, if its residues can form solids, and its carbon graphite, with no barrier": [0.014, 0.025, 0.29, 2.1, 17, 21, 8.3], "C left in broken ligands by its first dose": [5.4, 10, 12, 12, 11, 10, 9.0], "at_400_°C_where_the_cycles_give_no_growth": {"left_on_each_nm2": {"C2*": 4.2, "C*": 0.52, "CHCC*": 0.32}, "most_limiting_step": "C2H2* → C2H2(g), in the dose and purge of CH3CH2OH. Its barrier on the bare face is 3.12 eV. Made ten times faster both ways, it raises the growth a few cycles later from 1.5e-08 to 0.0014, the most of 49 tried that pile up no residue. Over the last 20 of 200 more cycles the mean growth is 0.0073 with that haste, and 0.00027 without."}}, "optB88-vdW": {"outcomes": {"50 to 650 °C": "no growth of Co, with solid C favoured"}, "°C": [100, 150, 200, 250, 300, 350, 400], "Co in a cycle": [0, 0, 0, 0, 0, 0, 0], "Co from the precursor alone, with no sink for its carbon": [0, 0, 0, 0, 0, 0, 0], "Co from the precursor alone, if its residues can form solids, and its carbon graphite, with no barrier": [0.0068, 0.15, 5.7, 88, 420, 65, 2.2], "C left in broken ligands by its first dose": [11, 11, 12, 12, 11, 10, 12], "at_400_°C_where_the_cycles_give_no_growth": {"left_on_each_nm2": {"C*": 12, "C2*": 0.28}, "most_limiting_step": "The face is still slowly filling with C, of which the doses remove less than they bring."}}, "RPBE": {"outcomes": {"50 to 650 °C": "no growth of Co"}, "°C": [100, 150, 200, 250, 300, 350, 400], "Co in a cycle": [0, 0, 0, 0, 0, 0, 0], "Co from the precursor alone, with no sink for its carbon": [0, 0, 0, 0, 0, 0, 0], "Co from the precursor alone, if its residues can form solids, and its carbon graphite, with no barrier": [0, 0, 0, 0, 0, 0, 0], "C left in broken ligands by its first dose": [0, 0, 0, 0, 0, 0, 0], "at_400_°C_where_the_cycles_give_no_growth": {"left_on_each_nm2": {}}}, "rev-vdW-DF2, if every adsorbate crowds every other": {"50 to 650 °C": "no growth of Co, with solid C favoured"}}, "one_simulated_cycle": {"about": "Cycle 100 of rev-vdW-DF2's simulation at 400 °C, on each nm². Only the largest amounts are given.", "doses": [{"dose": "Co(acac)3", "gases_given_off_less_taken_up": {}, "left_after_its_purge": {"C*": 14}}, {"dose": "CH3CH2OH", "gases_given_off_less_taken_up": {"H2(g)": 0.21, "CH3CH2OH(g)": -0.21, "CH3CHO(g)": 0.2}, "left_after_its_purge": {"C*": 14}}]}, "simulated_window_up_to_400_°C": {"rev-vdW-DF2": "none", "r²SCAN+rVV10": "none", "optB88-vdW": "none", "RPBE": "none", "agreement": "No functional has one.", "rev-vdW-DF2, if every adsorbate crowds every other": "none"}}